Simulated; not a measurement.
{"property": "core-level binding energies and their shifts (XPS)", "surface": "4H-SiC(0001), with one OH on each top Si atom", "species": "What this step leaves on the surface.", "step": "First ligand exchange, on 4H-SiC(0001), with one OH on each top Si atom: MoO₂Cl₂ binds at O–H and loses Cl as HCl", "equation": "O–H* + MoO₂Cl₂ → O–MoO₂Cl* + HCl", "notation": "A star marks what is bound to the surface.", "molecules": ["MoO₂Cl₂, dichlorodioxomolybdenum", "HCl, hydrogen chloride"], "structure_from": "r²SCAN+rVV10 in our DFT code relaxed it, after a search with a learned potential. In that functional the step's energy is -0.40 eV, where a negative one is downhill. That doesn't show that the step occurs, and the product may have lower forms.", "series": ["Core levels after a step on several surfaces: MoO₂Cl₂ binds at X–H and loses Cl as HCl, changing the surface"], "slab": "The slab was cut from the bulk crystal, with 4 bilayers and an H-capped back. The lowest bilayer and its H are held. The best arrangements from annealing with the learned potential PET-MAD-S were at most 0.01 eV lower in DFT. Here its cell has 48 C, 48 Si, 14 O, 23 H, Mo and Cl in all, on 0.98 nm², which makes 1.02 of the added species per nm². The full, ordered layer is an idealised ending. It ends on a hexagonally stacked bilayer, which is one of this polytype's two sorts of terrace.", "definition": "A binding energy is the energy that takes one electron out of that atom's core shell, with the other electrons relaxed and the nuclei held, as in the main line of an X-ray photoelectron spectrum (XPS). It counts from the clean face's vacuum level, with the substrate's own lines held where they are on the clean face, as spectra are aligned in practice. A measured spectrum counts from the sample's Fermi level, and so lies several eV lower, so it's the distances between the lines here, the substrate's included, that compare with one. A shift is this line less the other, so that a positive one is a higher binding energy. Its initial-state part is the change in the depth of the shell's Kohn–Sham level without a hole, and its final-state part is the rest, which is negative where the hole is better screened. Satellites, multiplets and vibrations are left out.", "method": "Plane-wave PAW DFT in VASP 6.6.1, in r²SCAN, HSE06 and PBEsol, all on that one structure, with a cutoff of 450 eV, real-space projectors, Gaussian smearing of 0.05 eV, the Γ point, and the Coulomb kernel cut off across the vacuum. The PAW files are C, Si_GW, O, H, Mo_sv and Cl_GW. Each energy is the difference of two self-consistent total energies, with and without the hole (ΔSCF). The hole is spherical and has no spin, and the rest of the core is frozen. The runs have no spin. The electron leaves the slab. Our own classical correction turns the thin slab, with a hole in every cell, into a thick solid with one hole. It treats the hole as a charge in a layered dielectric (after Komsa and Pasquarello, Phys. Rev. Lett. 110, 095505, 2013), whose permittivity is the slab's own answer to a field in r²SCAN. With a hole the bands' fillings are held, with few or no empty bands, so VASP's warnings of too few bands and of their order are expected. The energy is minimised until a step gains under 3 meV, or for at most 16 steps (twice, if those still gain over 30), in PBEsol from the ground state's orbitals, and then in each other functional from the last one's. That aims at the state which grows out of the ground state, though where the hole pulls an empty level down, electrons can drift into it. Charges are Bader's, from critic2, and count the hole's own. They're only a rough guide to a shift, since a hole makes its atom's basin swell, and the border between two atoms of one element moves easily. So a species' gain of Bader electrons overstates what the hole draws from the slab, most of all where its atom is bonded to the surface. A bond here is a distance within about 0.4 Å of the sum of two covalent radii.", "scale": "", "known_errors": "Our lab check was on bare and ended faces of Si, Ge, diamond and SiC, small organic molecules on Si and Ge, and bare III–V faces. r²SCAN missed 31 measured shifts between two lines of one element in one sample by 0.12 eV on average, or 25% of their mean size (HSE06 by 0.12 eV and PBEsol by 0.14 eV), and by 0.6 at most, and had the right sign in 24 of the 25 of 0.2 eV or more. It missed 6 distances between lines of unlike elements by 0.17 eV on average, or 0.06% (HSE06 by 0.16 eV and PBEsol by 0.24 eV), and by 0.3 at most. In a change of those from one species or surface to another it missed by 0.23 eV, or 25% of the changes' mean size. That met our own marks. It had no case like this one, with such a species on this sort of substrate, so these values' errors may be larger. A transition metal's own line in a compound is less sure: r²SCAN missed 6 measured shifts of Ti, Cr, Fe and Co between gases by 0.45 eV on average, or 18% (HSE06 by 0.30 eV). The scale of Mo is set in a metallic crystal, and carries over to other materials less well. On such scales r²SCAN's binding energies of gases were off from measurements by -0.1 to +0.1 eV for Sn, -1.2 to -0.3 eV for Ti, -1.1 to -0.3 eV for Cr, +0.3 to +0.4 eV for Fe and +0.2 to +0.9 eV for Co (at most 0.3%), and no other element was tested. A distance between such a line and another element's has that error too, and shifts between like compounds should be surer. On the molecules by which we chose the PAW files, r²SCAN's shifts differed on average from those of all-electron PySCF, whose whole core relaxes, by 0.17 eV for Mo (3%; 4 molecules; 0.04 eV in the final-state part alone), 0.09 eV for Cl (3%; 7 molecules; 0.03 eV in the final-state part alone), 0.03 eV for O (2%; 8 molecules; 0.05 eV in the final-state part alone), 0.05 eV for C (1%; 10 molecules; 0.03 eV in the final-state part alone) and 0.18 eV for Si (7%; 6 molecules; 0.11 eV in the final-state part alone). In tests on a few insulators and semiconductors, a line moved by 0.03 eV on average and 0.16 at most with the holes twice as far apart, at the same coverage (21 holes, in PBEsol); by 0.03 eV on average and 0.10 at most with a thicker slab (9 holes, in PBEsol); by 0.01 eV on average and 0.08 at most with a finer k-mesh (15 holes, in PBEsol); by 0.03 eV on average and 0.13 at most with a cutoff of 600 eV and exact projectors (9 holes, in r²SCAN). Between our thin slabs of one compound, the distance of the substrate's own lines from each other varies by up to about 0.4 eV (0.7 in SrTiO₃). No shift of a surface species from a free molecule was checked against measurements, and such a one also has the error of the face's vacuum level. The lines are for this coverage, and include the field of the species in the other cells. In three PBEsol tests outside metals, a quarter of the coverage moved a line by 0.14 to 0.37 eV, or 14 to 27% of the species' change to the vacuum level. A line also depends on its structure: bonds 0.02 Å shorter moved one molecule's Hf 4f by 0.22 eV.", "substrate": {"about": "Its own lines are of a hole on one atom near the clean slab's middle, which is only 6 Å under its outermost atoms, moved by their initial-state shifts to the mean of that element's atoms there.", "binding_energy_eV": {"Si 2p3/2": {"r²SCAN": 105.33, "HSE06": 105.47, "PBEsol": 105.29}, "C 1s": {"r²SCAN": 287.65, "HSE06": 287.85, "PBEsol": 287.87}}, "electronic_permittivity_in_the_slab's_middle_in_r²SCAN": 6.6, "change_of_the_vacuum_level_from_the_clean_face's_in_r²SCAN_eV": 1.11}, "lines": [{"line": "Mo 3d5/2", "atom": "Mo1", "which_is": "Mo in ClMoO2, bonded to 2 O and Cl, and to 3 O of the surface", "atoms_like_it_with_itself": 1, "bond_lengths_ang": {"O": [1.68, 1.69], "Cl": [2.34], "surface O": [1.92, 2.47, 2.51]}, "height_over_the_clean_face's_outermost_heavy_atom_ang": 1.5, "doubt": "Its energy was slow to settle, probably as electrons drifted into a level that the hole pulls down. So every functional's value may include some or all of that transfer, and a measured line may be split, or lie higher. The functionals differ by over 1 eV, which is far more than usual.", "binding_energy_eV": {"r²SCAN": 237.01, "HSE06": 237.8, "PBEsol": 236.52}, "shifts": [{"from": "free MoO2Cl2's Mo bonded to 2 O and 2 Cl", "eV": {"r²SCAN": -2.6, "HSE06": -2.48, "PBEsol": -2.63}, "initial-state_part_in_r²SCAN_eV": -1.05, "final-state_part_in_r²SCAN_eV": -1.55}], "in_r²SCAN": {"bader_charge_without_and_with_the_hole_e": [2.62, 2.34], "species'_gain_of_bader_electrons_with_the_hole": 0.46, "correction_for_the_hole's_images_already_included_eV": 3.66}}, {"line": "Cl 2p3/2", "atom": "Cl2", "which_is": "Cl in ClMoO2, bonded to Mo", "atoms_like_it_with_itself": 1, "bond_lengths_ang": {"Mo": [2.34]}, "height_over_the_clean_face's_outermost_heavy_atom_ang": 2.5, "binding_energy_eV": {"r²SCAN": 203.33, "HSE06": 203.39, "PBEsol": 203.37}, "shifts": [{"from": "free MoO2Cl2's Cl bonded to Mo", "eV": {"r²SCAN": -3.21, "HSE06": -3.2, "PBEsol": -3.19}, "initial-state_part_in_r²SCAN_eV": -2.01, "final-state_part_in_r²SCAN_eV": -1.2}], "in_r²SCAN": {"bader_charge_without_and_with_the_hole_e": [-0.55, 0.11], "species'_gain_of_bader_electrons_with_the_hole": 0.22, "correction_for_the_hole's_images_already_included_eV": 3.84}}, {"line": "O 1s", "atom": "O3", "which_is": "O in ClMoO2, bonded to Mo", "atoms_like_it_with_itself": 2, "bond_lengths_ang": {"Mo": [1.69]}, "hydrogen_bonds": ["accepted from O, 2.24 Å from the H"], "height_over_the_clean_face's_outermost_heavy_atom_ang": 2.3, "doubt": "Its energy was slow to settle, probably as electrons drifted into a level that the hole pulls down. So every functional's value may include some or all of that transfer, and a measured line may be split, or lie higher. ", "binding_energy_eV": {"r²SCAN": 535.36, "HSE06": 535.44, "PBEsol": 535.41}, "shifts": [{"from": "free MoO2Cl2's O bonded to Mo", "eV": {"r²SCAN": -3.04, "HSE06": -3.0, "PBEsol": -3.05}, "initial-state_part_in_r²SCAN_eV": -1.55, "final-state_part_in_r²SCAN_eV": -1.49}], "in_r²SCAN": {"bader_charge_without_and_with_the_hole_e": [-0.79, -0.52], "species'_gain_of_bader_electrons_with_the_hole": 0.32, "correction_for_the_hole's_images_already_included_eV": 3.69}}, {"line": "O 1s", "atom": "O4", "which_is": "surface O bonded to H and Si, and to Mo of the species", "atoms_like_it_with_itself": 2, "bond_lengths_ang": {"H": [0.97], "Si": [1.68], "species Mo": [2.51]}, "hydrogen_bonds": ["donated to O, 2.25 Å from the H"], "height_over_the_clean_face's_outermost_heavy_atom_ang": 0.0, "binding_energy_eV": {"r²SCAN": 537.19, "HSE06": 537.19, "PBEsol": 537.09}, "in_r²SCAN": {"bader_charge_without_and_with_the_hole_e": [-1.48, -0.92], "range_of_the_like_atoms'_initial-state_shifts_from_this_one_eV": [0.0, 0.06], "correction_for_the_hole's_images_already_included_eV": 3.35}}, {"line": "O 1s", "atom": "O5", "which_is": "surface O bonded to Si, and to Mo of the species", "atoms_like_it_with_itself": 1, "bond_lengths_ang": {"Si": [1.62], "species Mo": [1.92]}, "height_over_the_clean_face's_outermost_heavy_atom_ang": 0.0, "binding_energy_eV": {"r²SCAN": 535.59, "HSE06": 535.57, "PBEsol": 535.63}, "in_r²SCAN": {"bader_charge_without_and_with_the_hole_e": [-1.39, -0.84], "correction_for_the_hole's_images_already_included_eV": 3.45}}], "agreement_of_the_functionals": {"shifts_whose_sign_they_agree_on": 3, "shifts_whose_sign_they_disagree_on": 0, "their_mean_span": "0.07 eV, or 3% of the shifts' mean size"}, "clean_face's_top_atoms'_binding_energies_in_r²SCAN_eV": ["O bonded to H and Si, 0.0 Å deep: 536.83"], "structure": {"about": "In Å, with z along the outward normal. The atoms with lines are numbered, and the rest of the species and the slab's nearest atoms follow.", "cell_ang": [[10.652, 0.0, 0.0], [-5.326, 9.225, 0.0], [0.0, 0.0, 24.0]], "atoms": ["Mo1 0.00 0.00 0.00", "Cl2 -2.12 -0.02 0.99", "O3 0.60 1.39 0.74", "O4 -1.30 1.52 -1.52", "O5 1.11 -0.02 -1.56", "O 0.68 -1.29 0.84", "H -2.12 1.74 -1.06", "Si 1.21 0.00 -3.18", "Si -1.42 1.54 -3.19", "H 0.70 2.87 -0.94", "O -1.31 -1.44 -1.51", "H -2.18 -1.45 -1.07", "H -7.43 -1.56 -1.02", "H -10.02 -3.25 -0.99", "C 0.34 -1.55 -3.79", "C 0.34 1.55 -3.79", "C 3.00 0.01 -3.76", "C -2.32 0.01 -3.79", "C -2.31 3.08 -3.77", "O 1.45 3.03 -1.53", "H 3.23 1.95 -1.07", "O -3.94 2.99 -1.52", "O -9.23 -3.10 -1.53", "O -3.98 -0.05 -1.54", "O -1.30 4.64 -1.52", "O -6.61 -1.52 -1.52", "O 4.03 1.62 -1.52", "Si -1.42 -1.52 -3.19", "H -4.80 -0.27 -1.07", "Si 1.25 3.07 -3.16"]}, "run_times": ["the ground state of a slab in VASP, in PBEsol and then r²SCAN and then HSE06, with its answer to a field (135 atoms): 781 s on 16 vCPUs (Intel Xeon).", "a core hole of a slab in VASP, in PBEsol and then r²SCAN and then HSE06, 5 runs (135 atoms): 501 to 949 s each on 16 vCPUs (AMD EPYC, Intel Xeon)."]}